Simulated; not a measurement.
{"title": "On MgF₂(110), one Mg atom takes 2 I in exchange for the surface's halide", "sort": "ligand exchange", "process": "A model of a step in thermal atomic layer etching. Materials and reagents are varied systematically, so this pair needn't be a known or workable etch.", "surface": "MgF₂(110). The reacting atom is one of the top Mg atoms, chosen for its low coordination. It starts with 5 F as neighbours, of which no F is terminal.", "notation": "Each energy is that of its equation's right side less the left, so it's negative where energy is released. What isn't in square brackets is a gas.", "series": [{"series": "On fluorides and fluorinated surfaces, a metal atom takes 2 I in exchange for the surface's halide", "what_changes": "the surface", "here": "MgF₂(110)"}, {"series": "On the (110) face of a rutile difluoride, a metal atom takes 2 I in exchange for the surface's halide", "what_changes": "the compound", "here": "MgF₂"}, {"series": "On MgF₂(110), one Mg atom takes 2 of an anionic ligand in exchange for the surface's halide", "what_changes": "the ligand", "here": "I"}, {"series": "On MgF₂(110), one Mg atom takes one I after another", "what_changes": "their number", "here": 2}, {"series": "On fluorides and fluorinated surfaces, a metal atom takes as many I as its valence", "what_changes": "the surface", "here": "MgF₂(110)"}], "method": {"slab": "The slab was cut from the crystal, at r²SCAN+rVV10's lattice, as a stoichiometric and nonpolar one whose ending the learned potential PET-MAD chose. Both its sides were relaxed in r²SCAN+rVV10 before its lowest atoms were held. For this record DFT relaxed all but the 40 held atoms of the slab's 144 (Mg₄₈F₉₆), in a periodic cell of 13.02 by 13.78 Å at 62° (1.58 nm²) that is 30 Å high.", "dft": "Plane-wave PAW DFT in our DFT code, with a cutoff of 570 eV (around which the plane waves fade out), the Γ point alone, Gaussian smearing of 0.02 eV and a dipole correction. Each gas is one molecule in a box, at the same cutoff. Structures were converged on r²SCAN+rVV10's own forces, to 0.03 eV/Å unless a doubt says otherwise, by our optimiser, in which a learned potential only chooses the next point. Each energy is then a single point with a search for lower electronic states, magnetic ones included. The values in HSE06-D3(BJ), rev-vdW-DF2, RPBE and ωB97M-V are such single points on r²SCAN+rVV10's structures, and not those methods' own minima or saddles. RPBE has no dispersion term, so can put a state that dispersion binds, as it does a large adsorbed molecule, far too high.", "search": "Each changed surface was searched with the potential PET-MAD-S 1.6, learned from r²SCAN without spin, with D3(BJ) added, in 144 to 528 relaxations from random starts, short hot dynamics, ligands placed anew and hops of anions. Only forms in which every ligand is whole and bonded to the reacting atom, and no other metal atom has moved by over 1.6 Å, were counted. Those counts include a deeper search, from new starts and with more moves of anions, for the surface with 2 I on its Mg atom and 2 F fewer and the surface without its Mg atom and 2 F. The vacancy was also searched without the limit on moves. Molecules' shapes and spins were searched with the learned potential OrbMol-v2. DFT relaxed the lowest one or few of each, and its own lowest is given. A lower form may exist.", "crystal": "The bulk crystal is MgF₂ in the space group P4_2/mnm, relaxed in r²SCAN+rVV10, with a 5×5×7 mesh of k-points."}, "known_errors": ["This sort missed our check against the temperatures at which chlorosilanes and TiCl₄ begin to etch fluoride powders, which tests only an order. Over 17 cases, the energy of an atom's whole removal from one flat face in r²SCAN+rVV10 put 28 of 38 like pairs (74%) in the measured order, where the mark was 75% and chance gives 50%. Those cases rest on seven slabs, and no other ligand or sort of surface was tested.", "A search with twice the effort and another seed led DFT to a form of one of the changed surfaces over 0.1 eV lower in 11 of 46 repeated cases (by up to 1.33 eV). Those repeats were made without any deeper search. On halides, slabs with 1.5 to 2.1 times the atoms changed 12 cases' energies by 0.076 eV on average (2.1% of their mean size), and by at most 0.22. VASP, on the same structures and where it found the same total moments, changed 26 cases' energies by 0.035 eV on average (1.3% of their mean size), and by at most 0.18. A finer k-mesh changed 24 cases' energies by 0.007 eV on average (0.2% of their mean size), and by at most 0.08.", "With two or more ligands on the atom, one search alone can miss a far lower form. ", "Molecules and crystals passed our check of the changes between like cases, against measured or tabulated enthalpies, which include the vibrations that these energies lack. r²SCAN+rVV10's mean errors, with their shares of the enthalpies' mean size, were 0.17 eV (5%) for 19 sublimations of halides, 0.10 eV (9%) for 13 gaseous dimers and adducts, 0.31 eV (33%) for 9 gas reactions that each exchange two to four F for Cl (half of it from InF₃ alone) and 0.33 eV (35%) for 4 reactions that form gaseous acetylacetonates. In the first two groups its values mostly lie above the enthalpies. On r²SCAN+rVV10's structures the four shares were 4, 8, 50 and 52% in HSE06-D3(BJ); 11, 10, 39 and 46% in rev-vdW-DF2; 43, 42, 41 and 53% in RPBE; 4, 5, 35 and 24% in ωB97M-V.", "Energies are electronic ones, extrapolated to no smearing, with no zero-point, thermal or entropy terms and no spin–orbit coupling. They hold for this slab and coverage, and the slab's size wasn't varied for this case.", "These are differences between minima. No barrier was calculated, nor any decomposition of the ligands, and each gas is the one written molecule, though some would condense or form larger ones."], "values": [{"quantity": "energy to take up the last ligand from its acid", "definition": "[the surface with 1 I on its Mg atom and 1 F fewer] + HI → [the surface with 2 I on its Mg atom and 2 F fewer] + HF", "eV": {"r²SCAN+rVV10": 1.27, "HSE06-D3(BJ)": 0.94, "rev-vdW-DF2": 1.37, "RPBE": 1.66, "ωB97M-V": 1.19}, "agreement": "The 4 methods with dispersion agree on the sign, and span 0.43 eV, or 34% of r²SCAN+rVV10's value. RPBE, without dispersion, has the same sign as r²SCAN+rVV10."}, {"quantity": "energy for the atom to leave with its ligands", "definition": "[the surface with 2 I on its Mg atom and 2 F fewer] → [the surface without its Mg atom and 2 F] + MgI₂", "eV": {"r²SCAN+rVV10": 3.83, "HSE06-D3(BJ)": 3.94, "rev-vdW-DF2": 3.05, "RPBE": 1.39, "ωB97M-V": 3.73}, "agreement": "The 4 methods with dispersion agree on the sign, and span 0.89 eV, or 23% of r²SCAN+rVV10's value. RPBE, without dispersion, has the same sign as r²SCAN+rVV10."}, {"quantity": "energy for the atom to leave as its plain halide", "definition": "[the starting surface] → [the surface without its Mg atom and 2 F] + MgF₂", "eV": {"r²SCAN+rVV10": 6.21, "HSE06-D3(BJ)": 5.95, "rev-vdW-DF2": 5.42, "RPBE": 4.37, "ωB97M-V": 5.95}, "agreement": "The 4 methods with dispersion agree on the sign, and span 0.79 eV, or 13% of r²SCAN+rVV10's value. RPBE, without dispersion, has the same sign as r²SCAN+rVV10."}, {"quantity": "energy of the whole removal from this site", "definition": "[the starting surface] + 2 HI → [the surface without its Mg atom and 2 F] + MgI₂ + 2 HF", "eV": {"r²SCAN+rVV10": 5.65, "HSE06-D3(BJ)": 5.19, "rev-vdW-DF2": 5.06, "RPBE": 3.89, "ωB97M-V": 5.4}, "agreement": "The 4 methods with dispersion agree on the sign, and span 0.59 eV, or 10% of r²SCAN+rVV10's value. RPBE, without dispersion, has the same sign as r²SCAN+rVV10."}, {"quantity": "energy of the vacancy's healing", "definition": "[the surface without its Mg atom and 2 F] → [the surface without its Mg atom and 2 F, with its other metal atoms free to change sites]", "eV": {"HSE06-D3(BJ)": -0.99, "rev-vdW-DF2": -1.0, "RPBE": -0.99, "ωB97M-V": -1.03}}, {"quantity": "energy of the whole removal from the bulk crystal", "definition": "[one Mg atom's share of the bulk crystal] + 2 HI → MgI₂ + 2 HF", "eV": {"r²SCAN+rVV10": 3.81, "HSE06-D3(BJ)": 3.47, "rev-vdW-DF2": 3.46, "RPBE": 2.56, "ωB97M-V": 3.63}, "agreement": "The 4 methods with dispersion agree on the sign, and span 0.35 eV, or 9% of r²SCAN+rVV10's value. RPBE, without dispersion, has the same sign as r²SCAN+rVV10."}, {"quantity": "energy to take up the last ligand from another reagent", "definition": "[the surface with 1 I on its Mg atom and 1 F fewer] + SiI₄ → [the surface with 2 I on its Mg atom and 2 F fewer] + SiFI₃", "eV": {"r²SCAN+rVV10": 0.69, "HSE06-D3(BJ)": 0.57, "rev-vdW-DF2": 0.87, "RPBE": 1.18, "ωB97M-V": 0.61}, "agreement": "The 4 methods with dispersion agree on the sign, and span 0.30 eV, or 43% of r²SCAN+rVV10's value. RPBE, without dispersion, has the same sign as r²SCAN+rVV10."}, {"quantity": "energy of the whole removal from this site by that reagent", "definition": "[the starting surface] + 2 SiI₄ → [the surface without its Mg atom and 2 F] + MgI₂ + 2 SiFI₃", "eV": {"r²SCAN+rVV10": 4.5, "HSE06-D3(BJ)": 4.44, "rev-vdW-DF2": 4.06, "RPBE": 2.93, "ωB97M-V": 4.25}, "agreement": "The 4 methods with dispersion agree on the sign, and span 0.44 eV, or 10% of r²SCAN+rVV10's value. RPBE, without dispersion, has the same sign as r²SCAN+rVV10."}], "notes": ["In the search for the surface with 2 I on its Mg atom and 2 F fewer, the learned potential met a form 0.85 eV below its own lowest, in which a ligand was no longer bonded to the reacting atom, and which DFT didn't calculate. That form was passed over, so the state may be metastable.", "With 2 I, a ligand is mainly bonded to a neighbouring Mg atom.", "The energies of leaving and removal are to the vacancy at the atom's own site. Adding the energy of healing gives them once its neighbours have moved."], "states": {"about": "All of these are r²SCAN+rVV10's, unless a key names another method. An atom's number is its place in the cell, and a bonded neighbour is any atom within about 1.3 times the sum of the covalent radii. A slab's gap and edges are those of the whole thin slab at its k-points, surface states and underside included, so they aren't the material's own. Where a molecule has no bound empty level, its LUMO is a state of its box. The dipole is the whole cell's, and is positive where its positive end is on top. Numbers differ from state to state. Positions are those of the reacting atom, its ligands and their bonded neighbours, or of the atoms around a vacancy, with the vacuum along +z.", "each": [{"state": "the starting surface", "formula": "Mg₄₈F₉₆", "bonded_neighbours_Å": {"Mg47": "F111 1.91, F96 1.96, F128 1.96, F121 1.96, F118 1.96"}, "bonds_that_tie_it_to_the_surface_Å": {"Mg47": [1.91, 1.96, 1.96, 1.96, 1.96]}, "bader_charges_e": {"Mg47": 1.8}, "gap_eV": {"r²SCAN+rVV10": 6.8, "HSE06-D3(BJ)": 8.13}, "band_edges_from_the_vacuum_eV": {"r²SCAN+rVV10": {"highest_filled": -9.19, "lowest_empty": -2.39}, "HSE06-D3(BJ)": {"highest_filled": -10.33, "lowest_empty": -2.2}}, "dipole_e_Å": 0.01, "positions_Å": "Mg47 3.25 3.04 13.72; F96 2.03 4.55 13.90; F111 3.25 3.04 11.81; F118 4.48 1.52 13.90; F121 4.49 4.55 13.90; F128 2.03 1.52 13.91"}, {"state": "the surface with 1 I on its Mg atom and 1 F fewer", "formula": "Mg₄₈IF₉₅", "other_starts_relaxed_by_dft_lie_higher_by_eV": [0.0], "bonded_neighbours_Å": {"Mg47": "F111 1.98, F96 2.00, F128 2.00, F121 2.01, F118 2.01, I144 3.11"}, "bonds_that_tie_it_to_the_surface_Å": {"Mg47": [1.98, 2.0, 2.0, 2.01, 2.01]}, "ligands'_bonds_to_metal_atoms_Å": ["I: I144–Mg34 2.92, I144–Mg36 2.92, I144–Mg47 3.11"], "rise_from_its_starting_place_Å": 0.09, "bader_charges_e": {"Mg47": 1.79, "I144": -0.79}, "gap_eV": {"r²SCAN+rVV10": 4.45, "HSE06-D3(BJ)": 5.11}, "dipole_e_Å": -0.16}, {"state": "the surface with 2 I on its Mg atom and 2 F fewer", "formula": "Mg₄₈I₂F₉₄", "bonded_neighbours_Å": {"Mg47": "F95 1.92, F126 1.98, F110 1.98, F119 2.02, I143 2.76"}, "bonds_that_tie_it_to_the_surface_Å": {"Mg47": [1.92, 1.98, 1.98, 2.02]}, "ligands'_bonds_to_metal_atoms_Å": ["I: I143–Mg34 3.01, I143–Mg46 2.73, I143–Mg47 2.76", "I: I144–Mg20 2.82, I144–Mg22 2.81, I144–Mg47 3.52"], "rise_from_its_starting_place_Å": 0.12, "bader_charges_e": {"Mg47": 1.77, "I143": -0.77, "I144": -0.79, "sum over the ligands": -1.55}, "gap_eV": {"r²SCAN+rVV10": 4.14, "HSE06-D3(BJ)": 4.76}, "band_edges_from_the_vacuum_eV": {"r²SCAN+rVV10": {"highest_filled": -6.79, "lowest_empty": -2.65}, "HSE06-D3(BJ)": {"highest_filled": -7.21, "lowest_empty": -2.45}}, "dipole_e_Å": -0.25, "positions_Å": "Mg20 -0.05 1.42 13.85; Mg22 -0.08 4.69 13.89; Mg34 6.63 1.53 13.98; Mg46 3.01 -0.10 13.77; Mg47 2.98 3.12 13.84; F95 1.90 4.70 13.68; F110 3.31 3.05 11.89; F119 4.38 4.56 13.98; F126 1.91 1.50 13.46; I143 4.16 1.46 15.70; I144 0.30 3.04 16.13"}, {"state": "HI", "formula": "HI", "bonded_neighbours_Å": {"H1": "I2 1.61"}, "bader_charges_e": {"H1": -0.06, "I2": 0.06}}, {"state": "HF", "formula": "HF", "bonded_neighbours_Å": {"H1": "F2 0.92"}, "bader_charges_e": {"H1": 0.72, "F2": -0.72}}, {"state": "the surface without its Mg atom and 2 F", "formula": "Mg₄₇F₉₄", "other_starts_relaxed_by_dft_lie_higher_by_eV": [0.09, 0.3], "bonded_neighbours_Å": {"F109": "Mg31 1.88, Mg29 1.89", "F94": "Mg47 1.87, Mg22 1.88", "F116": "Mg46 1.85, Mg34 1.88", "F125": "Mg20 1.86, Mg46 1.88", "Mg47": "F94 1.87, F131 1.89, F112 1.94, F97 2.03, F121 2.07", "Mg36": "F130 1.87, F131 1.88, F117 1.92, F119 2.04, F118 2.06", "Mg22": "F94 1.88, F127 1.89, F96 1.94, F126 1.98, F95 2.09", "Mg20": "F125 1.86, F133 1.90, F124 1.94, F126 1.99, F93 2.02"}, "gap_eV": {"r²SCAN+rVV10": 6.23, "HSE06-D3(BJ)": 7.53}, "dipole_e_Å": 0.28, "positions_Å": "Mg20 -0.02 1.34 13.72; Mg22 0.05 4.73 13.71; Mg36 6.48 4.38 13.76; Mg47 3.29 5.99 13.79; F94 1.91 4.73 13.98; F109 3.29 3.06 11.81; F116 4.62 1.34 13.96; F125 1.82 1.34 13.99"}, {"state": "MgI₂", "formula": "MgI₂", "bonded_neighbours_Å": {"Mg1": "I3 2.53, I2 2.53"}, "bader_charges_e": {"Mg1": 1.61, "I2": -0.81, "I3": -0.81}, "homo_lumo_gap_eV": {"r²SCAN+rVV10": 4.77, "HSE06-D3(BJ)": 5.1}, "positions_Å": "Mg1 8.01 8.00 8.50; I2 8.55 7.82 6.04; I3 7.46 8.18 10.97"}, {"state": "MgF₂", "formula": "MgF₂", "bonded_neighbours_Å": {"Mg1": "F3 1.74, F2 1.74"}, "bader_charges_e": {"Mg1": 1.78, "F3": -0.89}}, {"state": "the surface without its Mg atom and 2 F, with its other metal atoms free to change sites", "formula": "Mg₄₇F₉₄", "bonded_neighbours_Å": {"Mg22": "F95 1.91, F110 1.92, F120 1.97, F117 1.98, F127 1.99", "F110": "Mg22 1.92, Mg29 1.98, Mg31 1.99", "F117": "Mg46 1.95, Mg22 1.98, Mg34 2.05", "F95": "Mg22 1.91, Mg47 1.91", "F127": "Mg46 1.99, Mg22 1.99, Mg20 2.01", "F120": "Mg22 1.97, Mg47 1.97, Mg36 1.98", "Mg20": "F94 1.87, F133 1.90, F126 1.96, F93 2.01, F127 2.01", "Mg24": "F97 1.87, F128 1.90, F100 1.96, F99 2.01, F98 2.01"}, "gap_eV": {"r²SCAN+rVV10": 6.66, "HSE06-D3(BJ)": 7.96}, "dipole_e_Å": 0.46}, {"state": "SiI₄", "formula": "SiI₄", "bonded_neighbours_Å": {"Si1": "I5 2.44, I3 2.44, I2 2.44, I4 2.44"}, "bader_charges_e": {"Si1": 2.04, "I5": -0.51}}, {"state": "SiFI₃", "formula": "SiI₃F", "bonded_neighbours_Å": {"Si1": "F2 1.58, I5 2.42, I3 2.42, I4 2.42"}, "bader_charges_e": {"Si1": 2.5, "F2": -0.87, "I5": -0.54}}]}, "run_times": ["r²SCAN+rVV10 relaxation in our DFT code, with the learned potential PET-MAD choosing the steps, 8 runs (141 to 144 atoms): 34 to 102 s each on 16 vCPUs (AMD EPYC, Intel Xeon).", "r²SCAN+rVV10 single point in our DFT code, with a search for lower electronic states, 8 runs (141 to 144 atoms): 56 to 140 s each on 16 vCPUs (AMD EPYC, AMD EPYC 9755).", "search for low forms with the learned potential PET-MAD and D3(BJ), 7 runs (141 to 144 atoms): 1,052 to 3,923 s each on 16 vCPUs (AMD EPYC, Intel Xeon).", "search for low forms with the learned potential PET-MAD and D3(BJ) (144 atoms): 3,133 s on 32 vCPUs (AMD EPYC).", "rev-vdW-DF2 single point in our DFT code, with a search for lower electronic states, 5 runs (141 to 144 atoms): 37 to 185 s each on 16 vCPUs (AMD EPYC, Intel Xeon).", "RPBE single point in our DFT code, with a search for lower electronic states, 5 runs (141 to 144 atoms): 31 to 58 s each on 16 vCPUs (AMD EPYC).", "HSE06-D3(BJ) single point in our DFT code, with a search for lower electronic states (144 atoms): 17 s on one H100.", "ωB97M-V single point in our DFT code, with a search for lower electronic states, 3 runs (141 to 144 atoms): 32 to 34 s each on one H200.", "HSE06-D3(BJ) single point in our DFT code, with a search for lower electronic states, 2 runs (144 atoms): 300 to 661 s each on 16 vCPUs (AMD EPYC, Intel Xeon).", "ωB97M-V single point in our DFT code, with a search for lower electronic states, 2 runs (144 atoms): 1,577 to 3,544 s each on 16 vCPUs (AMD EPYC, Intel Xeon).", "search for a molecule's low forms with the learned potential OrbMol-v2, 6 runs (2 to 5 atoms): 9 to 19 s each on 8 vCPUs (AMD EPYC, Intel Xeon).", "r²SCAN+rVV10 relaxation of a molecule in our DFT code, with the learned potential OrbMol-v2 choosing the steps, 6 runs (2 to 5 atoms): 12 to 27 s each on 16 vCPUs (AMD EPYC, Intel Xeon).", "r²SCAN+rVV10 single point of a molecule in our DFT code, with a search for lower electronic states, 6 runs (2 to 5 atoms): 31 to 56 s each on 8 vCPUs (AMD EPYC).", "rev-vdW-DF2 single point of a molecule in our DFT code, with a search for lower electronic states, 6 runs (2 to 5 atoms): 17 to 47 s each on 8 vCPUs (AMD EPYC, Intel Xeon).", "RPBE single point of a molecule in our DFT code, with a search for lower electronic states, 6 runs (2 to 5 atoms): 9 to 24 s each on 8 vCPUs (AMD EPYC, Intel Xeon).", "HSE06-D3(BJ) single point of a molecule in our DFT code, with a search for lower electronic states, 4 runs (2 to 3 atoms): 19 to 65 s each on 8 vCPUs (AMD EPYC, Intel Xeon).", "ωB97M-V single point of a molecule in our DFT code, with a search for lower electronic states, 4 runs (2 to 3 atoms): 62 to 170 s each on 8 vCPUs (AMD EPYC, Intel Xeon).", "HSE06-D3(BJ) single point in our DFT code, with a search for lower electronic states, 2 runs (141 atoms): 14 to 17 s each on one H200.", "HSE06-D3(BJ) single point of a molecule in our DFT code, with a search for lower electronic states, 2 runs (5 atoms): 11 to 17 s each on one H200.", "ωB97M-V single point of a molecule in our DFT code, with a search for lower electronic states, 2 runs (5 atoms): 18 to 20 s each on one H200.", "r²SCAN+rVV10 single point of the bulk crystal in our DFT code, with a search for lower electronic states (6 atoms): 4 s on 16 vCPUs (AMD EPYC).", "rev-vdW-DF2 single point of the bulk crystal in our DFT code, with a search for lower electronic states (6 atoms): 4 s on 16 vCPUs (AMD EPYC).", "RPBE single point of the bulk crystal in our DFT code, with a search for lower electronic states (6 atoms): 3 s on 16 vCPUs (AMD EPYC).", "HSE06-D3(BJ) single point of the bulk crystal in our DFT code, with a search for lower electronic states (6 atoms): 53 s on 16 vCPUs (AMD EPYC).", "ωB97M-V single point of the bulk crystal in our DFT code, with a search for lower electronic states (6 atoms): 18 s on one H200."]}